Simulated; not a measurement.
{"step": "H in the O vacancy + H on a nearby anion → the vacancy + H₂, in a cell of charge +2", "site": "a vacancy of O", "place": "0.0 Å into the amorphous HfO₂ from interface 1, amorphous InGaZnO₄ under amorphous HfO₂", "stack": "amorphous HfO₂ on amorphous InGaZnO₄", "series": ["the reactions of one O vacancy (at O113, a vacancy of O) in a stack of amorphous HfO₂ on amorphous InGaZnO₄, by the reagent", "the step H in the O vacancy + H on a nearby anion → the vacancy + H₂, in a cell of charge +2, at the O vacancy of amorphous HfO₂ in a stack of amorphous HfO₂ on amorphous InGaZnO₄, by its depth at interface 1, amorphous InGaZnO₄ under amorphous HfO₂", "H in the O vacancy + H on a nearby anion → the vacancy + H₂, in a cell of charge +2, at the vacancy that O113 leaves in a stack of amorphous HfO₂ on amorphous InGa₃Zn₂O₈, and in stacks made from the same glass, by the channel's share of In among In and Ga"], "model": "The clean cell has 260 atoms and is 11.0 × 11.0 Å in the plane. It repeats 14 Å of amorphous InGaZnO₄ and 12 Å of amorphous HfO₂, with no vacuum. The periodic stack has 14 Å of amorphous InGaZnO₄ and 12 Å of amorphous HfO₂, with two abrupt interfaces and no hydrogen. Both glasses were melted and quenched together, with walls to keep their cations from mixing, on the learned potential NEP89, and then annealed on the learned potential PET-MAD, while a restraint kept the layers from polarising along the normal. This one was chosen from 8 that r²SCAN relaxed, by their energies, gaps, built-in fields and odd coordinations. r²SCAN aged it by keeping whichever of 280 local disturbances lowered it, and relaxed its atoms and its period at a fixed area. It is one model of many possible local structures.", "method": "Plane-wave PAW DFT in our DFT code, with waves that fade out about a cutoff of 510 eV and end at 561, the one k-point (¼, ¼, ¼) and 0.01 eV of Gaussian smearing. A model of springs sketched routes for this step, with its possible partners and the sides from which they meet. A learned potential followed those, and proposed 4 routes. The meta-GGA r²SCAN took a single point at each one's top, and relaxed the ends of each, with all atoms free in a fixed lattice. It ran a climbing-image nudged elastic band of five inner images on 2 of them, and the one with about the lowest top is given, with a preference for the named bonds and for low ends. The screened hybrid HSE06 then relaxed that route's ends and band again. The values in the double range-separated hybrid HISS are single points on HSE06's structures. A charge's periodic images are removed by this study's own solution of Komsa and Pasquarello's model for layered dielectrics. A band edge is the bulk's in the same functional, lined up by the potential in its layer. Every functional's start, top and end were solved with a search for lower electronic states. This is one step at one site of one model, and another mechanism can be lower. The energies have no vibrations, tunnelling or temperature.", "known_errors": "Against 10 measured activation energies of H₂'s reaction with dangling bonds and of the H's loss, with zero-point terms, HSE06 was 0.35 eV off on average (16% of their size). That missed our marks, but beat predicting no change between like cases. The others' mean misses were: HISS 0.36 eV (17%), r²SCAN 0.39 eV (18%). At the Si and Ge of a channel, its barriers counted from H₂ in the gas were on average 0.33 eV too low (21%), and its energies to free an H atom 0.48 eV too high (18%). Some of the measured barriers count from H₂ dissolved in the oxide, which could move that first error by 0.1 eV (6%) either way. Those are all in Si, SiGe, SiC or SiO₂, and no other material's, passivant's or step's energy was checked. In 162 cases drawn at random, a wider search from another seed found a top over 0.1 eV lower in r²SCAN for 11, by up to 1.05 eV (65% of its barrier). In 124 cases, VASP's r²SCAN barrier on the same structures differed by 0.01 eV on average (0.9%).", "notes": ["In HSE06 and r²SCAN an atom over 5 Å away moves by over 0.4 Å between the ends, so the energies may include a change in the stack itself.", "In r²SCAN another route's end, with the products placed otherwise, lies 0.70 eV under this one's, so the barrier from there is that much higher.", "The two paths differ in whether Hf178–H261 changes, so some of the functionals' spread may come from that."], "conventions": "The reaction energy is the end's less the start's. Each is this route's own local minimum, with the reactants or the products side by side, and their lowest form can lie well under it. Atoms keep their numbers in the clean stack, but for added ones and the site's own H, which follow those, and z runs across the layers. Each near atom is given in one periodic image, so a bond may cross the cell's edge. An IAO charge is an atom's charge in our DFT code's intrinsic atomic orbitals. This thin cell's gap is wider than the bulk's, so it can hold a carrier on atoms that it would leave in a thick layer.", "bonds_in_HSE06": {"broken": ["In33–O259", "Zn57–H261", "Zn58–O63", "O89–Hf174", "O91–H262", "O136–Hf147", "Hf144–H261", "Hf178–H261"], "formed": ["In21–O82", "Zn51–O95", "Zn60–O259", "O89–Hf173", "O136–Hf171", "Hf147–O259", "Hf178–O242", "H261–H262"]}, "barrier_eV": {"HSE06": 1.43, "HISS": 1.69, "r²SCAN": 1.17}, "reverse_barrier_eV": {"HSE06": 0.65, "HISS": 0.7, "r²SCAN": 0.63}, "reaction_energy_eV": {"HSE06": 0.78, "HISS": 0.99, "r²SCAN": 0.54}, "agreement_of_the_functionals": {"spread_of_the_barrier": "0.52 eV, or 36% of HSE06's barrier", "all_give_the_reaction_energy_one_sign": true}, "paths": {"HSE06": {"distance_along_it_angstrom": [0.0, 1.24, 2.41, 3.58, 4.71, 5.91, 6.96], "uncorrected_energy_eV": [0.0, 0.17, 0.49, 0.74, 1.33, 0.73, 0.68], "lengths_angstrom": {"In21–O82": [3.1, 2.88, 2.74, 2.56, 2.52, 2.47, 2.48], "In23–H261": [3.87, 3.68, 3.48, 3.22, 2.95, 2.96, 2.73], "In33–O259": [2.21, 2.34, 3.02, 3.16, 3.03, 3.01, 2.96], "Zn51–O95": [2.76, 2.48, 2.35, 2.28, 2.29, 2.24, 2.23], "Zn57–H261": [1.75, 1.76, 1.79, 2.59, 2.9, 2.63, 2.82], "Zn58–O63": [2.15, 2.21, 2.26, 2.4, 2.64, 2.61, 2.61], "Zn60–O259": [2.76, 2.34, 2.18, 2.12, 2.11, 2.12, 2.1], "O89–Hf173": [3.0, 2.44, 2.26, 2.24, 2.27, 2.26, 2.27], "O89–Hf174": [2.21, 2.44, 2.93, 3.27, 3.5, 3.55, 3.54], "O91–H262": [1.0, 0.99, 0.99, 0.98, 1.28, 2.34, 2.76], "O136–Hf147": [2.05, 2.09, 2.18, 2.3, 2.97, 3.18, 3.2], "O136–Hf171": [2.96, 2.69, 2.49, 2.37, 2.2, 2.18, 2.18], "Hf144–H261": [2.36, 2.31, 2.28, 2.07, 2.26, 2.9, 3.51], "Hf147–O259": [3.42, 3.28, 2.68, 2.43, 2.27, 2.23, 2.22], "Hf178–O242": [3.74, 3.55, 3.18, 2.61, 2.33, 2.28, 2.29], "Hf178–H261": [2.33, 2.37, 2.42, 2.21, 2.35, 2.57, 2.94], "H261–H262": [2.65, 2.65, 2.58, 1.93, 0.99, 0.75, 0.76]}}, "r²SCAN": {"distance_along_it_angstrom": [0.0, 1.22, 2.33, 3.41, 4.55, 5.3, 6.02], "uncorrected_energy_eV": [0.0, 0.15, 0.37, 0.59, 1.08, 0.57, 0.45], "lengths_angstrom": {"In21–O82": [3.01, 2.83, 2.73, 2.58, 2.52, 2.48, 2.48], "In23–H261": [3.78, 3.61, 3.42, 3.23, 2.92, 2.92, 2.92], "In33–O259": [2.24, 2.51, 3.12, 3.19, 3.08, 3.08, 3.02], "Zn51–O95": [2.63, 2.41, 2.31, 2.26, 2.25, 2.24, 2.21], "Zn57–H261": [1.72, 1.73, 1.75, 2.4, 2.9, 2.75, 2.56], "Zn58–O63": [2.15, 2.2, 2.25, 2.39, 2.63, 2.61, 2.55], "Zn60–O259": [2.64, 2.22, 2.15, 2.11, 2.09, 2.1, 2.1], "O89–Hf173": [2.97, 2.41, 2.26, 2.25, 2.27, 2.25, 2.27], "O89–Hf174": [2.22, 2.41, 2.9, 3.26, 3.48, 3.51, 3.54], "O91–H262": [1.01, 1.0, 0.99, 0.98, 1.27, 2.03, 2.49], "O136–Hf147": [2.07, 2.1, 2.18, 2.33, 2.95, 3.1, 3.19], "O136–Hf171": [2.91, 2.66, 2.49, 2.37, 2.21, 2.19, 2.18], "Hf144–H261": [2.37, 2.34, 2.3, 2.09, 2.25, 2.56, 2.9], "Hf147–O259": [3.4, 3.19, 2.62, 2.43, 2.26, 2.24, 2.23], "Hf178–O242": [3.75, 3.57, 3.17, 2.59, 2.33, 2.31, 2.27], "Hf178–H261": [2.33, 2.38, 2.44, 2.25, 2.34, 2.47, 2.63], "H261–H262": [2.66, 2.68, 2.61, 2.04, 1.01, 0.76, 0.75]}}}, "hydrogen's_vibrations_in_r²SCAN": {"moving_atoms_with_all_others_held": ["H261", "H262"], "harmonic_modes_per_cm": {"start": [773, 910, 921, 1145, 1257, 2785], "top": ["954i", 691, 804, 1331, 1622, 1692], "end": [133, 364, 384, 503, 729, 4206]}, "zero_point_energy_to_add_eV": {"barrier": {"H": -0.102, "D": -0.072}, "reverse_barrier": {"H": -0.011, "D": -0.008}, "reaction_energy": {"H": -0.091, "D": -0.065}}}, "rates": {"about": "Estimates as (kT/h) exp(−barrier/kT), with any zero-point term above, and with no entropy or tunnelling. They are for atoms that already lie as at that end, so the supply of a reactant isn't in them. A barrier under 0.15 eV has none, nor has a path with no top between its ends, or an end that is held or that lies over a dip. The isotope ratio is from the harmonic partition functions of the modes above. An error of 0.1 eV is a factor of 18 at 125 °C, and of 6 at 400 °C.", "forward at 125 °C": {"log10_per_second": {"HSE06": -3.9, "HISS": -7.2, "r²SCAN": -0.6}, "spread_in_decades": 6.6, "rate_over_that_with_D_for_every_moving_H": 2.5}, "forward at 400 °C": {"log10_per_second": {"HSE06": 3.2, "HISS": 1.3, "r²SCAN": 5.2}, "spread_in_decades": 3.9, "rate_over_that_with_D_for_every_moving_H": 1.9}, "reverse at 125 °C": {"log10_per_second": {"HSE06": 4.8, "HISS": 4.2, "r²SCAN": 5.1}, "spread_in_decades": 0.9, "rate_over_that_with_D_for_every_moving_H": 2.1}, "reverse at 400 °C": {"log10_per_second": {"HSE06": 8.4, "HISS": 8.0, "r²SCAN": 8.5}, "spread_in_decades": 0.5, "rate_over_that_with_D_for_every_moving_H": 2.0}}, "electrons_in_HSE06": {"gap of amorphous InGaZnO₄, eV": 2.62, "start": {"iao_charges": {"H261": -0.46, "H262": 0.37, "Zn57": 1.49, "In23": 1.19, "Hf144": 1.57, "Hf178": 1.46, "O91": -0.79}}, "top": {"iao_charges": {"H261": -0.23, "H262": 0.23, "Zn57": 1.52, "In23": 1.2, "Hf144": 1.51, "Hf178": 1.48, "O91": -0.74}}, "end": {"iao_charges": {"H261": 0.1, "H262": -0.07, "Zn57": 1.52, "In23": 1.2, "Hf144": 1.53, "Hf178": 1.49, "O91": -0.74}}}, "ends_in_HSE06": {"start": [{"atom": "H261", "bonds_angstrom": {"Zn57": 1.748, "Hf178": 2.33, "Hf144": 2.361}, "bond_angles_degrees": [93.2, 95.9, 131.5]}, {"atom": "H262", "bonds_angstrom": {"O91": 1.002}}, {"atom": "Zn57", "bonds_angstrom": {"H261": 1.748, "O85": 1.915, "O257": 2.055, "O117": 2.097}, "bond_angles_degrees": [84.7, 87.8, 100.4, 116.1, 116.3, 127.4]}, {"atom": "In23", "bonds_angstrom": {"O196": 2.007, "O90": 2.037, "O259": 2.063, "O79": 2.095}, "bond_angles_degrees": [76.0, 105.5, 105.7, 113.4, 115.3, 133.8]}, {"atom": "Hf144", "bonds_angstrom": {"O193": 2.057, "O237": 2.075, "O195": 2.116, "O91": 2.122, "O128": 2.142, "O212": 2.261, "H261": 2.361}}, {"atom": "Hf178", "bonds_angstrom": {"O88": 1.935, "O117": 1.967, "O193": 2.006, "O137": 2.018, "H261": 2.33, "O97": 2.515}}, {"atom": "O91", "bonds_angstrom": {"H262": 1.002, "Hf144": 2.122, "Hf147": 2.231}, "bond_angles_degrees": [99.1, 116.6, 144.3]}], "end": [{"atom": "H261", "bonds_angstrom": {"H262": 0.762}}, {"atom": "H262", "bonds_angstrom": {"H261": 0.762}}, {"atom": "Zn57", "bonds_angstrom": {"O85": 1.877, "O117": 1.952, "O257": 2.041, "O227": 2.082}, "bond_angles_degrees": [84.8, 86.7, 99.0, 112.9, 129.0, 151.6]}, {"atom": "In23", "bonds_angstrom": {"O90": 2.078, "O196": 2.079, "O259": 2.092, "O79": 2.171, "O212": 2.323}}, {"atom": "Hf144", "bonds_angstrom": {"O91": 1.969, "O193": 2.032, "O195": 2.071, "O237": 2.085, "O128": 2.114, "O212": 2.302}}, {"atom": "Hf178", "bonds_angstrom": {"O88": 1.943, "O193": 2.004, "O117": 2.068, "O137": 2.087, "O97": 2.204, "O242": 2.288}}, {"atom": "O91", "bonds_angstrom": {"Hf147": 1.963, "Hf144": 1.969}, "bond_angles_degrees": [142.9]}]}, "near_atoms_in_HSE06_angstrom": {"start": {"H262": [0.24, -0.74, -0.35], "H261": [-1.67, 1.07, -0.06], "O91": [0.87, -0.17, 0.19], "Hf144": [0.52, 1.92, 0.18], "O242": [1.07, -1.49, 2.58], "O259": [-0.39, -1.94, -1.26], "O212": [0.37, 1.36, -2.01], "Hf147": [2.2, -1.78, 0.97], "In23": [-0.17, -0.9, -3.03], "Hf178": [-1.93, 0.73, 2.22], "O193": [-0.62, 2.21, 1.86], "O137": [-2.03, -1.24, 1.8], "O128": [1.86, 2.05, 1.84], "Ga2": [2.06, 1.04, -2.67], "O237": [-0.34, 3.62, -0.64], "O117": [-3.73, 1.28, 1.64], "O114": [-3.43, -1.98, -0.77], "Ga12": [-0.97, 2.05, -3.15], "O195": [2.25, 2.95, -0.47], "O97": [0.15, 0.55, 3.63], "O89": [3.41, -0.48, 1.93], "Zn57": [-3.2, 1.88, -0.3], "O196": [-1.28, 0.47, -3.98], "O90": [1.76, -0.54, -3.59], "O63": [2.6, -2.57, -0.86], "Zn60": [-0.64, -4.26, 0.21], "O78": [3.42, 0.32, -1.65], "O227": [-2.51, 2.61, -2.39], "Zn58": [1.01, -3.31, -2.11], "O79": [-0.57, -2.87, -3.63], "In33": [-2.15, -2.92, -2.17], "Zn51": [-4.21, -0.72, -1.98], "O88": [-2.5, 0.98, 4.06], "Ga15": [1.31, 4.52, -0.99], "O257": [-4.77, 0.69, -0.89], "O82": [0.52, -4.86, -1.19], "O85": [-3.56, 3.76, -0.19], "In21": [-2.16, 4.59, -1.43], "O136": [3.44, -3.26, 1.68], "Hf171": [1.4, -5.06, 2.84], "Hf173": [4.97, -2.82, 2.97], "O95": [-4.52, 0.94, -4.17], "Hf174": [5.43, 0.42, 1.73]}, "top, those over 0.1 Å from the start": {"H262": [0.0, 0.0, 0.0], "H261": [-0.9, 0.4, 0.06], "O91": [1.28, -0.04, -0.1], "Hf144": [0.76, 1.92, 0.22], "O242": [0.27, -1.05, 2.11], "O259": [0.04, -2.22, -0.86], "Hf147": [1.66, -1.86, 0.68], "In23": [-0.11, -0.89, -2.47], "Hf178": [-1.48, 0.48, 2.33], "O193": [-0.43, 2.14, 1.85], "O137": [-2.41, -1.36, 1.9], "O128": [2.04, 2.02, 1.92], "Ga2": [2.14, 0.95, -2.61], "O237": [-0.21, 3.51, -0.63], "O117": [-3.12, 1.25, 1.34], "O114": [-3.24, -1.68, -0.88], "Ga12": [-0.97, 1.98, -3.08], "O195": [2.48, 2.87, -0.49], "O97": [0.19, 0.63, 3.77], "O89": [3.04, -1.17, 2.01], "Zn57": [-3.15, 2.18, -0.37], "O196": [-1.4, 0.28, -3.59], "O90": [1.75, -0.68, -3.39], "O63": [2.86, -2.69, -0.68], "Zn60": [-0.7, -3.95, 0.07], "O78": [3.62, 0.29, -1.73], "O227": [-2.46, 2.63, -2.25], "Zn58": [0.91, -3.57, -2.22], "O79": [-0.61, -2.76, -3.43], "In33": [-2.47, -2.95, -2.4], "Zn51": [-4.08, -0.41, -2.14], "O88": [-2.37, 0.99, 4.0], "Ga15": [1.38, 4.51, -0.93], "O257": [-4.67, 0.88, -0.85], "O82": [0.29, -5.01, -1.19], "O85": [-3.31, 4.03, -0.09], "In21": [-1.89, 4.73, -1.38], "O136": [3.35, -3.88, 2.06], "Hf171": [1.6, -4.99, 2.8], "Hf173": [4.72, -2.53, 2.74], "O95": [-4.48, 0.87, -3.99], "Hf174": [6.05, 0.54, 1.48]}, "end, those over 0.1 Å from the start": {"H262": [-1.34, 0.32, -0.48], "H261": [-1.84, -0.25, -0.46], "O91": [1.39, 0.02, -0.21], "Hf144": [0.87, 1.88, 0.18], "O242": [0.23, -1.03, 2.07], "O259": [0.01, -2.21, -0.86], "Hf147": [1.61, -1.75, 0.62], "In23": [-0.07, -0.85, -2.45], "Hf178": [-1.51, 0.43, 2.39], "O193": [-0.43, 1.99, 1.74], "O137": [-2.41, -1.38, 1.88], "O128": [2.06, 2.03, 1.92], "Ga2": [2.17, 0.95, -2.59], "O237": [-0.17, 3.5, -0.63], "O117": [-3.11, 1.23, 1.36], "O114": [-3.23, -1.64, -0.87], "O195": [2.56, 2.87, -0.5], "O97": [0.2, 0.62, 3.77], "O89": [3.02, -1.21, 2.01], "Zn57": [-3.17, 2.23, -0.32], "O196": [-1.39, 0.3, -3.58], "O90": [1.78, -0.68, -3.38], "O63": [2.83, -2.68, -0.67], "Zn60": [-0.67, -3.95, 0.09], "O78": [3.7, 0.31, -1.78], "O227": [-2.45, 2.65, -2.23], "Zn58": [0.92, -3.56, -2.21], "O79": [-0.59, -2.73, -3.42], "In33": [-2.43, -2.91, -2.38], "Zn51": [-4.11, -0.38, -2.15], "O88": [-2.36, 0.99, 4.04], "Ga15": [1.4, 4.51, -0.92], "O257": [-4.65, 0.91, -0.83], "O82": [0.29, -5.01, -1.18], "O85": [-3.28, 4.08, -0.07], "In21": [-1.85, 4.75, -1.36], "O136": [3.4, -3.94, 2.09], "Hf171": [1.62, -4.98, 2.8], "Hf173": [4.72, -2.54, 2.73], "O95": [-4.46, 0.87, -3.96], "Hf174": [6.05, 0.52, 1.48]}}, "other_routes_in_r²SCAN": ["Its top lies 0.14 eV over the given one's."], "run_times": ["r²SCAN relaxation in our DFT code (260 atoms): 120 s on 16 vCPUs (AMD EPYC).", "r²SCAN single point with a search for lower states in our DFT code, 4 runs (260 to 261 atoms): 162 to 178 s each on 32 vCPUs (AMD EPYC).", "sketches of the reaction's routes from a model of springs, 2 runs: 3 to 4 s each on 2 vCPUs (AMD EPYC).", "searches for saddles and their ends with a learned potential, and not DFT, 2 runs (261 atoms): 41 to 48 s each on one shared H100.", "r²SCAN single point in our DFT code, 12 runs (261 atoms): 59 to 82 s each on 16 vCPUs (AMD EPYC).", "r²SCAN relaxation of a reaction's end in our DFT code, 26 runs (261 atoms): 170 to 368 s each on 16 vCPUs (AMD EPYC).", "r²SCAN elastic band in our DFT code, 4 runs (261 atoms): 655 to 1,006 s each on 32 vCPUs (AMD EPYC).", "HSE06 relaxation in our DFT code (260 atoms): 395 s on 32 vCPUs (AMD EPYC).", "HSE06 single point with a search for lower states in our DFT code, 2 runs (260 to 261 atoms): 63 to 70 s each on one H100.", "HSE06 relaxation of a reaction's end in our DFT code, 2 runs (261 atoms): 485 to 649 s each on 32 vCPUs (AMD EPYC).", "HSE06 elastic band in our DFT code (261 atoms): 4,358 s on 60 vCPUs (Intel Xeon).", "HSE06 single point with a search for lower states in our DFT code, 2 runs (261 atoms): 59 to 63 s each on one H200.", "HISS single point with a search for lower states in our DFT code, 2 runs (261 atoms): 87 s each on one H100.", "HISS single point with a search for lower states in our DFT code, 2 runs (260 to 261 atoms): 86 to 98 s each on one H200.", "r²SCAN displacements of hydrogen in our DFT code, 3 runs (261 atoms): 369 to 426 s each on 16 vCPUs (AMD EPYC).", "search of the reaction's routes with the learned potential PET-MAD (261 atoms): 689 s on 16 vCPUs (AMD EPYC)."]}